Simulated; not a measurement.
{"formula": "Au2O3", "space_group": "Fdd2", "property": "Seebeck coefficient against doping and temperature", "of": {"carriers": "holes"}, "method": {"name": "Boltzmann equation at a constant relaxation time, on HSE06's bands with spin–orbit coupling, as our own script fitted them to its levels and r²SCAN's", "program": "The DFT code and BoltzTraP2 26.3.1"}, "notes": ["BoltzTraP2 interpolated the bands from 253 k-points that symmetry leaves distinct, and misses further points near the edges by about 3 meV.", "Each mass is that of one parabolic band with as many holes and the same conductivity or Seebeck coefficient.", "The values without an axis are for grains of all orientations side by side.", "While one sign of carrier conducts, the coefficient depends on how the relaxation time changes with energy, and not on its length. The second set of values has scattering in proportion to the density of states, which in doped crystals missed measurements by more, nearly always falling short, and sometimes had the wrong sign.", "Doping only moves the Fermi level in the static crystal's bands, which is crude at 10²¹ per cm³. Phonon drag and polarons are left out, and whether the crystal can be so doped or so heated isn't calculated.", "The remaining notes are on the crystal's structure and ground state.", "In our tests on compounds of Rh, Ir, Pd, Pt or Au with oxygen or a halogen, the gap in r²SCAN was typically 30 to 50% narrower than HSE06's, which may itself be too wide."], "caution": "Some of these results are doubtful; see the notes after them.", "values": {"net_doping_per_cm3": [1e+18, 1e+19, 1e+20, 1e+21], "seebeck_coefficient_microvolt_per_K": {"300 K": [663, 465, 274, 113], "600 K": [764, 566, 369, 182], "900 K": [813, 615, 417, 222]}, "seebeck_coefficient_with_scattering_by_density_of_states_microvolt_per_K": {"300 K": [562, 366, 180, 45], "600 K": [679, 481, 285, 106], "900 K": [743, 545, 347, 156]}, "seebeck_coefficient_by_axis_microvolt_per_K": {"a": {"300 K": [664, 466, 274, 106], "600 K": [754, 556, 359, 169], "900 K": [802, 604, 406, 211]}, "b": {"300 K": [679, 481, 291, 132], "600 K": [784, 586, 389, 200], "900 K": [826, 627, 429, 233]}, "c": {"300 K": [644, 447, 257, 97], "600 K": [750, 552, 356, 171], "900 K": [808, 610, 413, 221]}}, "conductivity_over_relaxation_time_1e18_per_ohm_m_s": {"300 K": [0.012, 0.12, 1.2, 10], "600 K": [0.0083, 0.083, 0.82, 7.2], "900 K": [0.0058, 0.058, 0.57, 5.2]}, "conductivity_over_relaxation_time_by_axis_1e18_per_ohm_m_s": {"a": {"300 K": [0.014, 0.14, 1.4, 11], "600 K": [0.0091, 0.091, 0.89, 7.6], "900 K": [0.006, 0.06, 0.59, 5.3]}, "b": {"300 K": [0.012, 0.12, 1.2, 11], "600 K": [0.0092, 0.092, 0.91, 8.5], "900 K": [0.0069, 0.069, 0.68, 6.4]}, "c": {"300 K": [0.011, 0.11, 1.1, 8.0], "600 K": [0.0067, 0.067, 0.66, 5.5], "900 K": [0.0044, 0.044, 0.44, 3.9]}}, "fermi_level_below_the_valence_band_top_eV": {"300 K": [-0.13, -0.07, 0.0, 0.08], "600 K": [-0.33, -0.21, -0.09, 0.04], "900 K": [-0.57, -0.39, -0.21, -0.02]}, "conductivity_mass_in_electron_masses": {"300 K": [2.3, 2.3, 2.3, 2.8], "600 K": [3.4, 3.4, 3.4, 3.9], "900 K": [4.9, 4.9, 4.9, 5.4]}, "seebeck_mass_in_electron_masses": {"300 K": [3.7, 3.7, 3.8, 4.2], "600 K": [4.1, 4.1, 4.1, 4.1], "900 K": [4.0, 4.0, 4.0, 3.9]}, "highest_power_factor_over_relaxation_time_1e10_W_per_m_K2_s": {"300 K": 14, "600 K": 24, "900 K": 26}, "doping_at_that_power_factor_per_cm3": {"300 K": 6e+20, "600 K": 1e+21, "900 K": 1e+21}, "seebeck_coefficient_at_that_power_factor_microvolt_per_K": {"300 K": 146, "600 K": 182, "900 K": 222}, "gap_of_these_bands_eV": 2.47}, "structure": {"cell": {"a": 10.539, "b": 12.871, "c": 3.907}, "sites": [["Au", "16b", 0.1168, 0.2045, 0], ["O", "8a", 0, 0, 0.0648], ["O", "16b", 0.0188, 0.3321, 0.1348]], "relaxed_in": "r²SCAN", "starting_structure": "a measured one from the Crystallography Open Database"}, "ground_state": {"method": "r²SCAN", "program": "dft", "energy_above_hull_meV_per_atom": 0, "magnetic_order": "none"}, "notes_on_the_results": {"notes": ["The bands are r²SCAN's, corrected by a fit to HSE06's own levels at 54 k-points. Near the edges the fit misses a point that is left out of it by about 9 meV, on average.", "The bands have a gap of 2.47 eV, against a gap of 1.27 eV in r²SCAN with spin–orbit coupling.", "Within 0.3 eV of their top, the valence bands have maxima at a point near k = (0.35, 0, 0) (2 valleys, with one spin), at a point near k = (0, 0.17, 0.39) (2 valleys, with one spin, 0.04 eV lower), at a point near k = (0, 0, 0.39) (2 valleys, with one spin, 0.04 eV lower), at a point near k = (1, 0.56, 0) (2 valleys, with one spin, 0.16 eV lower) and further off at other points. Here k is in the reciprocal axes of the conventional cell. Valleys with a barrier of under 15 meV between them count as one. Where the coupling parts the spins, a valley that is named for a point may lie beside it.", "The highest power factor is sought among the dopings of 10¹⁷ to 10²¹ per cm³ that give the coefficient the carriers' own sign, and leave the Fermi level within 0.5 eV of the gap. At 600 and 900 K it is still rising at one of those limits."], "on_the_method": {"known_error": "In our only tests with gaps over 1 eV in r²SCAN, on three oxides and TiCoSb, whose gaps reach 2.2 eV, it fell short of all 14 measured coefficients, typically by a third."}}, "run_times": {"this_property": ["r²SCAN+SOC single point with band energies, 5 runs (10 atoms, 81 k-points): from 11 s (bands at 12 k-points) to 32 s (bands at 98 k-points) on 16 vCPUs (AMD EPYC), summing to 1.7 min.", "r²SCAN+SOC single point with band energies, 2 runs (10 atoms, 81 k-points): 25 s (bands at 9 k-points) and 36 s (bands at 4 k-points) on 4 vCPUs (AMD EPYC).", "Gaussian-process model of a hybrid's correction to the bands, 4 runs: 2 to 3 s each on 4 vCPUs (AMD EPYC), summing to 10 s.", "HSE06+SOC single point with band energies, 3 runs (10 atoms, 45 k-points, light settings): from 1.8 min (bands at 12 k-points) to 2.8 min (bands at 18 k-points) on 16 vCPUs (AMD EPYC), summing to 6.9 min.", "BoltzTraP2, band interpolation and Boltzmann transport (10 atoms, 18 bands, 253 irreducible k-points): 12 s on 4 vCPUs (AMD EPYC).", "BoltzTraP2, band interpolation and search for valleys (10 atoms, 18 bands, 253 irreducible k-points): 5 s on 4 vCPUs (AMD EPYC).", "Together these used 2.4 vCPU-hours."]}}